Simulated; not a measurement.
{"property": "hyperfine couplings of a paramagnetic defect, as ESR and ENDOR would see them", "host": "monoclinic HfO₂", "formula": "HfO2", "defect": "an interstitial N next to an interstitial N", "symbol": "N_i–N_i", "charge": 1, "spin_S": "1/2", "method": "Every coupling is calculated by DFT, and not measured, in the plane-wave PAW program VASP 6.6.1 (a patched build), with the tensors as in Szász, Hornos, Marsman and Gali (Phys. Rev. B 88, 075202). Each is under its method's name: the screened hybrid HSE06; DD-PBE0, an unscreened hybrid with a share of 1/ε∞ = 0.22 of exact exchange (with ε∞ from r²SCAN in our DFT code); the meta-GGA r²SCAN; or the GGA PBEsol. With less exact exchange a trapped carrier tends to spread further. The cell has 144 sites, on r²SCAN's lattice from our DFT code, with the Γ point alone, a cutoff of 400 eV and the PAW files Hf_sv, N and O. The starting structure and the spin came from an earlier search over sites, shapes and spins, in r²SCAN and HSE06 in our DFT code. HSE06 relaxed it at that spin, aiming at forces under 0.05 eV/Å. Each method was then made self-consistent at that one structure and spin, from HSE06's orbitals. The contact term includes VASP's perturbative term for the core's polarisation at N and O, which VASP finds with a GGA's potential in every method. It leaves out the frozen core's polarisation at Hf. No quadrupole coupling is given for Hf, as the field gradient there depends too much on the PAW file or on spin–orbit coupling. The calculation is scalar-relativistic, with no spin–orbit coupling, and so has no g shift and no orbital term. It has no vibrations either. Nuclear spins, moments and abundances are from EasySpin's table, after Stone (IAEA INDC(NDS)-0658 and 0650).", "lab_check": "For nuclei other than transition-metal guests' own, the method passed its check against 73 measured couplings of 45 centres: HSE06's median error in a coupling's size was 7%, with 65 within 30%. DD-PBE0's was 7%, r²SCAN's 10% and PBEsol's 19%. HSE06's median error in 16 measured quadrupole couplings' sizes was 8%, and 58 of 71 centres had the point group of their source's model. Signs weren't checked, and many of the measured values were read from abstracts or from others' tables. Another 8 measured centres have no finished calculation.", "known_error": "In tests in HSE06 on a few centres, the largest coupling of the atom with the most spin changed by up to 7% in a cell twice as large (5 centres, in SiC, AlN, Si₃N₄ and HfO₂), by up to 3% with a higher cutoff and finer grids (9 centres), and by under 1% when relaxed further (10). In the first two of those tests, weaker couplings changed by up to 11% and 6%. All of those were at the Γ point. For five more centres in smaller cells of InGaZnO₄, In₂O₃ and ZnO, three of them at a mean-value point, the higher cutoff and finer grids changed none by over 4%. In narrower gaps the spin reaches further, and the errors are larger: for Se⁺ in Si, in PBEsol, 512 sites on a mesh changed the nearest Si's coupling by about 20%, and a weaker one by over a factor of two. Each PAW file was tested on a few small radicals or free ions, against all-electron X2C in PySCF in the same functional, with the coupling's operator by our own code. Each isotope below has VASP's error in a for the worst test with s-like spin, and for the worst with pure p or d spin, whose a comes from polarisation alone, where there was such a test. Those errors are percentages of the all-electron HSE06 value, and a positive one lies on the side away from zero. With p or d spin, much of r²SCAN's and PBEsol's difference from HSE06 in a is this error in the core's treatment, so b and the atoms' spins compare the functionals more fairly. The field gradients weren't tested in that way. Quadrupole couplings of B, Zn, Ga, Ge and In may be somewhat off. Searching 61 defects again, with three times the random moves, found a lower state at 7 of their 183 stable charges (4%).", "definitions": "Couplings are for H = S·A·I, with the state's whole spin S, and include the sign of the isotope's magnetic moment. The isotropic part a is the contact term. The axial part b is half of the dipolar principal value of largest size, so an axial tensor has a + 2b along its axis and a − b across it. At g = 2, 28.0 MHz splits a line by 1 mT. Vzz is the electric field gradient's principal value of largest size, and η is |Vxx − Vyy|/|Vzz|. In the methods other than HSE06, b and Vzz are from the principal values whose axes lie nearest to HSE06's. An atom's spin is the net spin, in electrons, of all the space that is nearer to it than to any other atom, so a vacancy's is shared among its neighbours. The parts by angular momentum are those within its PAW sphere, which misses much of a diffuse orbital and can take in some of a neighbour's. Places are in Å from the defect's middle. They and the axes are in the Cartesian frame of the primitive cell below. A small v is a vacancy.", "notes": ["In the search this charge was never the lowest, at any Fermi level in the gap, so it would be seen only out of equilibrium, as after light or irradiation."], "structure_in_HSE06": {"in_words": "One N lies between the sites, with 1 N at 1.31 Å, 1 O at 1.38 Å and 3 Hf at 2.12 to 2.87 Å. One N lies 0.92 Å from a 3-fold site of O, with 1 N at 1.31 Å, 1 O at 1.44 Å and 3 Hf at 2.31 to 2.64 Å. Those two atoms are 1.31 Å apart.", "atoms_as_element_x_y_z_spin": ["N -0.40 0.31 -0.42 0.38", "N 0.40 -0.31 0.42 0.29", "O -0.51 1.67 -0.21 0.11", "O -0.41 -1.38 0.94 0.09", "Hf -2.22 0.01 0.62 0.01", "Hf 0.61 -0.28 2.72 0.01", "Hf 1.11 -2.56 0.01 0.02", "O 2.12 -1.43 1.74 0.00", "O 1.79 1.40 1.55 0.01", "O -0.20 0.88 -2.87 0.02", "O -1.15 0.76 2.29 0.01", "O 0.31 -1.85 -1.83 0.00", "O -2.94 1.16 -1.07 0.00", "O 2.13 1.20 -1.11 0.00", "O 2.65 -1.37 -0.92 0.01", "O -2.61 -1.41 -0.86 0.00", "Hf -1.42 2.35 -2.14 0.00", "Hf 1.45 -0.30 -2.53 0.00", "Hf 3.24 0.13 0.54 0.00"]}, "spin_on_all_atoms_by_element": {"HSE06": {"Hf": 0.04, "N": 0.67, "O": 0.29}, "DD-PBE0": {"Hf": 0.05, "N": 0.66, "O": 0.29}, "r²SCAN": {"Hf": 0.05, "N": 0.63, "O": 0.32}, "PBEsol": {"Hf": 0.07, "N": 0.59, "O": 0.34}}, "isotopes": {"¹⁴N": {"I": "1", "γ/2π_MHz/T": 3.078, "Q_barn": 0.02044, "natural_abundance_percent": 99.632, "tests_on_radicals": {"with s-like spin": {"all_electron_a_in_HSE06_MHz": 127, "VASP's_error_percent": {"HSE06": 2, "r²SCAN": 13, "PBEsol": 5}}, "with pure p spin": {"all_electron_a_in_HSE06_MHz": 26.2, "VASP's_error_percent": {"HSE06": 6, "r²SCAN": 67, "PBEsol": 22}}, "VASP's_error_in_b_in_HSE06_percent": 3}}, "¹⁷O": {"I": "5/2", "γ/2π_MHz/T": -5.774, "Q_barn": -0.0256, "natural_abundance_percent": 0.038, "tests_on_radicals": {"with s-like spin": {"all_electron_a_in_HSE06_MHz": -275, "VASP's_error_percent": {"HSE06": 3, "r²SCAN": 15, "PBEsol": 6}}, "with pure p spin": {"all_electron_a_in_HSE06_MHz": -58.8, "VASP's_error_percent": {"HSE06": 5, "r²SCAN": 69, "PBEsol": 19}}, "VASP's_error_in_b_in_HSE06_percent": 2}}, "¹⁷⁷Hf": {"I": "7/2", "γ/2π_MHz/T": 1.728, "Q_barn": 3.37, "natural_abundance_percent": 18.6, "tests_on_radicals": {"with pure d spin": "none", "with s-like spin": {"all_electron_a_in_HSE06_MHz": 511, "VASP's_error_percent": {"HSE06": 10, "r²SCAN": 10, "PBEsol": 12}}, "VASP's_error_in_b_in_HSE06_percent": -7}}}, "about_the_shells": "No symmetry was imposed on the runs. The approximate point group has those of the crystal's operations that keep the nearby atoms within 0.07 Å (0.2 Å in a flexible network, if its bonds match), and the main spins and their couplings within 15%, in HSE06 or on a mesh if one was run. Spins and tensors are averaged over it, since the supercell and its k-point often have less symmetry than the defect. Where they split like nuclei by more than that, the group found is too low. A shell is the nuclei of one element that lie about as far from the defect's middle and whose principal values match within about 5% of the largest, by symmetry or by chance. Its values are their mean, and its place, neighbours and axis are those of one of them. Only the defect's own atoms, those with the most spin and the most strongly coupled are given, and none that lies nearly as close to the defect's image in the next cell. The values are for one frozen structure, whose spin can be gathered on fewer atoms than ESR finds. A real centre that hops or tunnels between like distortions shows their average, and one on another of the host's sites may differ.", "approximate_point_group": "C1", "shells": [{"nucleus": "¹⁴N", "count": 1, "role": "the defect's own and the one with the most spin in HSE06", "place_Å": "-0.40 0.31 -0.42", "neighbours": "1 N at 1.31 Å, 1 O at 1.38 Å and 3 Hf at 2.12 to 2.87 Å", "spin_on_each_atom": {"HSE06": 0.382, "DD-PBE0": 0.377, "r²SCAN": 0.359, "PBEsol": 0.33}, "spin_in_its_sphere_in_HSE06": {"s": 0.025, "p": 0.268}, "isotropic_a_MHz": {"HSE06": 65.0, "DD-PBE0": 63.6, "r²SCAN": 69.8, "PBEsol": 54.3}, "core's_part_of_a_in_HSE06_MHz": -21.0, "axial_b_MHz": {"HSE06": 23.1, "DD-PBE0": 22.8, "r²SCAN": 21.9, "PBEsol": 18.9}, "principal_values_in_HSE06_MHz": [111, 42.7, 41.2], "axis_of_b_in_HSE06": "-0.56 -0.07 0.83", "quadrupole_coupling_eQVzz/h_MHz": {"HSE06": 5.39, "DD-PBE0": 5.39, "r²SCAN": 5.48, "PBEsol": 5.24}, "η_in_HSE06": 0.48}, {"nucleus": "¹⁴N", "count": 1, "role": "the defect's own", "place_Å": "0.40 -0.31 0.42", "from_the_nearest_atom_with_the_most_spin_Å": 1.31, "neighbours": "1 N at 1.31 Å, 1 O at 1.44 Å and 3 Hf at 2.31 to 2.64 Å", "spin_on_each_atom": {"HSE06": 0.285, "DD-PBE0": 0.284, "r²SCAN": 0.275, "PBEsol": 0.262}, "spin_in_its_sphere_in_HSE06": {"s": 0.01, "p": 0.192}, "isotropic_a_MHz": {"HSE06": 21.3, "DD-PBE0": 20.4, "r²SCAN": 25.7, "PBEsol": 15.9}, "core's_part_of_a_in_HSE06_MHz": -15.9, "axial_b_MHz": {"HSE06": 17.5, "DD-PBE0": 17.4, "r²SCAN": 17.1, "PBEsol": 15.1}, "principal_values_in_HSE06_MHz": [56.4, 4.75, 2.77], "axis_of_b_in_HSE06": "-0.30 0.56 0.77", "quadrupole_coupling_eQVzz/h_MHz": {"HSE06": 5.67, "DD-PBE0": 5.65, "r²SCAN": 5.67, "PBEsol": 5.31}, "η_in_HSE06": 0.45}, {"nucleus": "¹⁷O", "count": 1, "place_Å": "-0.51 1.67 -0.21", "from_the_nearest_atom_with_the_most_spin_Å": 1.38, "neighbours": "1 N at 1.38 Å and 3 Hf at 2.12 to 2.52 Å", "spin_on_each_atom": {"HSE06": 0.11, "DD-PBE0": 0.11, "r²SCAN": 0.114, "PBEsol": 0.113}, "spin_in_its_sphere_in_HSE06": {"s": 0.002, "p": 0.088}, "isotropic_a_MHz": {"HSE06": -10.9, "DD-PBE0": -10.4, "r²SCAN": -18.9, "PBEsol": -8.55}, "core's_part_of_a_in_HSE06_MHz": 16.2, "axial_b_MHz": {"HSE06": -21.8, "DD-PBE0": -21.7, "r²SCAN": -22.0, "PBEsol": -20.2}, "principal_values_in_HSE06_MHz": [-54.4, 12.6, 9.27], "axis_of_b_in_HSE06": "-0.62 0.33 0.71", "quadrupole_coupling_eQVzz/h_MHz": {"HSE06": -12.5, "DD-PBE0": -12.5, "r²SCAN": -12.3, "PBEsol": -11.7}, "η_in_HSE06": 0.14}, {"nucleus": "¹⁷O", "count": 1, "place_Å": "-0.41 -1.38 0.94", "from_the_nearest_atom_with_the_most_spin_Å": 2.17, "neighbours": "1 N at 1.44 Å and 3 Hf at 2.13 to 2.33 Å", "spin_on_each_atom": {"HSE06": 0.094, "DD-PBE0": 0.095, "r²SCAN": 0.102, "PBEsol": 0.102}, "spin_in_its_sphere_in_HSE06": {"s": 0.002, "p": 0.08}, "isotropic_a_MHz": {"HSE06": -11.9, "DD-PBE0": -11.4, "r²SCAN": -18.8, "PBEsol": -9.7}, "core's_part_of_a_in_HSE06_MHz": 14.5, "axial_b_MHz": {"HSE06": -19.8, "DD-PBE0": -19.8, "r²SCAN": -20.7, "PBEsol": -19.4}, "principal_values_in_HSE06_MHz": [-51.5, 10.1, 5.77], "axis_of_b_in_HSE06": "-0.29 -0.10 0.95", "quadrupole_coupling_eQVzz/h_MHz": {"HSE06": -12.4, "DD-PBE0": -12.3, "r²SCAN": -12.1, "PBEsol": -11.3}, "η_in_HSE06": 0.15}, {"nucleus": "¹⁷⁷Hf", "count": 1, "place_Å": "-2.22 0.01 0.62", "from_the_nearest_atom_with_the_most_spin_Å": 2.12, "neighbours": "7 O at 2.04 to 2.52 Å and 2 N at 2.12 to 2.64 Å", "spin_on_each_atom": {"HSE06": 0.013, "DD-PBE0": 0.013, "r²SCAN": 0.013, "PBEsol": 0.016}, "spin_in_its_sphere_in_HSE06": {"s": 0.001, "p": 0.002, "d": 0.012}, "isotropic_a_MHz": {"HSE06": 40.7, "DD-PBE0": 40.5, "r²SCAN": 35.8, "PBEsol": 35.8}, "axial_b_MHz": {"HSE06": 3.55, "DD-PBE0": 3.52, "r²SCAN": 3.13, "PBEsol": 3.01}, "principal_values_in_HSE06_MHz": [47.8, 37.5, 36.8], "axis_of_b_in_HSE06": "0.88 -0.03 -0.47"}, {"nucleus": "¹⁷O", "count": 1, "place_Å": "-0.20 0.88 -2.87", "from_the_nearest_atom_with_the_most_spin_Å": 2.53, "neighbours": "3 Hf at 2.04 to 2.12 Å", "spin_on_each_atom": {"HSE06": 0.025, "DD-PBE0": 0.025, "r²SCAN": 0.028, "PBEsol": 0.03}, "spin_in_its_sphere_in_HSE06": {"s": 0.001, "p": 0.02}, "isotropic_a_MHz": {"HSE06": -10.2, "DD-PBE0": -9.98, "r²SCAN": -11.2, "PBEsol": -8.85}, "core's_part_of_a_in_HSE06_MHz": 3.28, "axial_b_MHz": {"HSE06": -4.29, "DD-PBE0": -4.31, "r²SCAN": -4.7, "PBEsol": -4.68}, "principal_values_in_HSE06_MHz": [-18.7, -5.93, -5.8], "axis_of_b_in_HSE06": "-0.11 -0.41 0.91", "quadrupole_coupling_eQVzz/h_MHz": {"HSE06": -0.95, "DD-PBE0": -0.92, "r²SCAN": -0.81, "PBEsol": -0.7}, "η_in_HSE06": 0.9}, {"nucleus": "¹⁷⁷Hf", "count": 1, "place_Å": "0.61 -0.28 2.72", "from_the_nearest_atom_with_the_most_spin_Å": 3.35, "neighbours": "7 O at 2.05 to 2.36 Å and 1 N at 2.31 Å", "spin_on_each_atom": {"HSE06": 0.011, "DD-PBE0": 0.012, "r²SCAN": 0.012, "PBEsol": 0.015}, "spin_in_its_sphere_in_HSE06": {"d": 0.01}, "isotropic_a_MHz": {"HSE06": 11.9, "DD-PBE0": 12.0, "r²SCAN": 10.6, "PBEsol": 13.7}, "axial_b_MHz": {"HSE06": 1.23, "DD-PBE0": 1.23, "r²SCAN": 1.04, "PBEsol": 1.08}, "principal_values_in_HSE06_MHz": [14.4, 10.7, 10.6], "axis_of_b_in_HSE06": "0.11 -0.38 0.92"}, {"nucleus": "¹⁷⁷Hf", "count": 1, "place_Å": "1.11 -2.56 0.01", "from_the_nearest_atom_with_the_most_spin_Å": 3.27, "neighbours": "7 O at 2.08 to 2.30 Å and 1 N at 2.39 Å", "spin_on_each_atom": {"HSE06": 0.017, "DD-PBE0": 0.018, "r²SCAN": 0.018, "PBEsol": 0.023}, "spin_in_its_sphere_in_HSE06": {"p": 0.001, "d": 0.015}, "isotropic_a_MHz": {"HSE06": -6.13, "DD-PBE0": -5.94, "r²SCAN": -6.82, "PBEsol": -4.21}, "axial_b_MHz": {"HSE06": 1.45, "DD-PBE0": 1.47, "r²SCAN": 1.31, "PBEsol": 1.55}, "principal_values_in_HSE06_MHz": [-7.71, -7.44, -3.23], "axis_of_b_in_HSE06": "0.15 0.98 -0.10"}], "agreement_between_methods": {"about": "Each is against HSE06. The overlap is 1 − Σ|s − s′|/Σ(|s| + |s′|) over all atoms, and is 1 where their spins are the same. The counts and the mean are over the shells above that have a principal value of 5 MHz or more in HSE06, and the mean is of the changes' sizes, in the principal value whose axis lies nearest to that of HSE06's largest. DD-PBE0 has nearly HSE06's share of exact exchange in this host, so their agreement is little test.", "DD-PBE0": {"overlap_of_the_atoms'_spins": 0.99, "shells_with_the_same_sign_of_a": "8 of 8", "same_strongest_shell": true, "mean_change_in_the_largest_principal_value_percent": 1}, "r²SCAN": {"overlap_of_the_atoms'_spins": 0.97, "shells_with_the_same_sign_of_a": "8 of 8", "same_strongest_shell": true, "mean_change_in_the_largest_principal_value_percent": 10}, "PBEsol": {"overlap_of_the_atoms'_spins": 0.92, "shells_with_the_same_sign_of_a": "8 of 8", "same_strongest_shell": true, "mean_change_in_the_largest_principal_value_percent": 12}}, "host_crystal": {"space_group": "P2_1/c", "primitive_cell_Å": ["5.1136 0.0000 -0.0068", "0.0000 5.1816 0.0000", "-0.8647 0.0000 5.2237"], "supercell_matrix": [[-1, 2, -1], [1, 2, 1], [2, -1, -1]], "nearest_image_Å": 12.4}, "run_times": ["a rough start in PBEsol or PBEsol+U, an HSE06 relaxation, and the couplings in HSE06 and then in the three other methods, in VASP (146 atoms): 7,945 s on 16 vCPUs (Intel Xeon)."]}